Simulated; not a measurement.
{"formula": "BePH", "space_group": "C2/m", "property": "orbital make-up of the electronic states", "method": {"name": "r²SCAN+rVV10, with Löwdin's projections of the states", "program": "our DFT code", "known_error": "In our tests on 61 crystals, our DFT code and VASP agreed within 0.05 eV on a centre and 1 point on a share nine times in ten, but another choice of orbitals often changes a share by 10 to 60% of itself, and typically moves a centre by 0.1 eV, or by 0.3 for an early metal's d and 0.7 for a metal's p."}, "notes": ["Our DFT code projects the states on free atoms' orbitals, made orthogonal by Löwdin's method, and our own script averages over energy, so counts and shares are approximate.", "A shell's centre is the mean energy of the middle 80% of its filled states, over all its element's atoms, and its marks are the means around their 10% and 90% points. Its count includes its share of the bonds, so a formally empty shell has one too.", "Energies are from the valence-band top, and states are counted down to −12 eV, or −17 for P 3p. A shell may have gaps between its marks, so its centre is a mean and needn't be a level. Weight in a distant band can pull a mark far out, and the centre too.", "The shares of the highest filled and the lowest empty state are means over any states that are degenerate with them. Those within 0.3 eV can differ, since a flatter band nearby can outweigh that state.", "The remaining notes are on the crystal's structure and ground state.", "The gap in r²SCAN+rVV10 is typically 20 to 30% too narrow, by our tests."], "caution": "Some of these results are doubtful; see the notes after them.", "values": {"filled_shells": {"P 3p": {"electrons_per_atom": 3.6, "centre_eV": -3.43, "lower_mark_eV": -6.3, "upper_mark_eV": -0.9}, "H 1s": {"electrons_per_atom": 0.9, "centre_eV": -6.36, "lower_mark_eV": -11.1, "upper_mark_eV": -2.7}}, "shares_within_0.3_eV_of_the_valence_band_top_percent": {"P 3p": 82, "H 1s": 2, "the rest": 15}, "shares_within_0.3_eV_of_the_conduction_band_bottom_percent": {"P 3p": 22, "H 1s": 11, "the rest": 68}, "shares_of_the_highest_filled_state_percent": {"P 3p": 80, "H 1s": 3, "the rest": 17}, "shares_of_the_lowest_empty_state_percent": {"H 1s": 19, "P 3p": 1, "the rest": 81}}, "structure": {"cell": {"a": 5.059, "b": 5.46, "c": 5.518, "beta": 90.7}, "sites": [["Be", "4g", 0, 0.2152, 0], ["P", "4i", 0.2934, 0, 0.7998], ["H", "4i", 0.227, 0, 0.5506]], "relaxed_in": "r²SCAN+rVV10", "starting_structure": "a calculated one from the Alexandria database"}, "ground_state": {"method": "r²SCAN+rVV10", "program": "our DFT code", "energy_above_hull_meV_per_atom": 67, "magnetic_order": "none"}, "notes_on_the_results": {"notes": ["The rest of the states lies in shells that aren't named, such as most elements' outer s, or in no orbital, as between the atoms. At the conduction-band bottom it is so large that the named shells are a poor description."]}, "run_times": {"this_property": ["Our DFT code, r²SCAN+rVV10 single point with density of states (6 atoms, 245 k-points, 2,250-point k-mesh for the density of states): 6 s on 16 vCPUs (AMD EPYC)."]}}